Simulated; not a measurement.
{"formula": "NbSeS", "space_group": "P-6m2", "property": "orbital make-up of the electronic states", "method": {"name": "r²SCAN+rVV10, with Löwdin's projections of the states", "program": "our DFT code", "known_error": "In our tests on 61 crystals, our DFT code and VASP agreed within 0.05 eV on a centre and 1 point on a share nine times in ten, but another choice of orbitals often changes a share by 10 to 60% of itself, and typically moves a centre by 0.1 eV, or by 0.3 for an early metal's d and 0.7 for a metal's p."}, "notes": ["Our DFT code projects the states on free atoms' orbitals, made orthogonal by Löwdin's method, and our own script averages over energy, so counts and shares are approximate.", "A shell's centre is the mean energy of the middle 80% of its filled states, over all its element's atoms, and its marks are the means around their 10% and 90% points. Its count includes its share of the bonds, so a formally empty shell has one too.", "Energies are from the Fermi level, and states are counted down to −17 eV. A shell may have gaps between its marks, so its centre is a mean and needn't be a level. Weight in a distant band can pull a mark far out, and the centre too.", "Densities of states are of both spins, and are converged to about 5%, except beside narrow peaks and in dips. Those at the Fermi level are averaged over about 0.1 eV, so beside a steep edge they take in its tail.", "The rest of the states lies in shells that aren't named, such as most elements' outer s, or in no orbital, as between the atoms. Most metals' empty p shells aren't projected on, so their neighbours' counts and shares take in part of that weight.", "These states are calculated without spin–orbit coupling, which would split Se 4p.", "The remaining notes are on the crystal's structure and ground state.", "r²SCAN+rVV10 can give a metal moments that are too large, or that the real one lacks, and can choose the wrong order."], "caution": "The crystal's structure or ground state is in some doubt; see the notes after the results.", "values": {"filled_shells": {"Nb 4d": {"electrons_per_atom": 4.0, "centre_eV": null, "lower_mark_eV": null, "upper_mark_eV": -0.6}, "Se 4p": {"electrons_per_atom": 4.3, "centre_eV": -2.91, "lower_mark_eV": -5.0, "upper_mark_eV": -1.0}, "S 3p": {"electrons_per_atom": 4.4, "centre_eV": -3.25, "lower_mark_eV": -5.2, "upper_mark_eV": -1.4}}, "states_at_the_fermi_level_per_eV_per_atom": 0.46, "mean_states_per_eV_per_atom_in_ranges_from_the_fermi_level": {"−1.5 to 0 eV": 0.54, "−0.3 to 0 eV": 0.28, "0 to 0.3 eV": 0.52, "0 to 1.5 eV": 0.22}, "shares_at_the_fermi_level_percent": {"Nb 4d": 76, "S 3p": 13, "Se 4p": 6, "the rest": 5}, "states_at_the_fermi_level_per_eV_per_atom_of_its_element": {"Nb 4d": 1.05, "Se 4p": 0.084, "S 3p": 0.18}}, "structure": {"cell": {"a": 3.408, "c": 12.448}, "sites": [["Nb", "1a", 0, 0, 0], ["Nb", "1b", 0, 0, 0.5], ["Se", "2h", "1/3", "2/3", 0.1356], ["S", "2i", "2/3", "1/3", 0.3766]], "relaxed_in": "r²SCAN+rVV10", "starting_structure": "a calculated one from the Open Quantum Materials Database"}, "ground_state": {"method": "r²SCAN+rVV10", "program": "our DFT code", "energy_above_hull_meV_per_atom": 19, "magnetic_order": "ferromagnetic", "kind_of_order_is_decided_in_this_method": false}, "notes_on_the_results": {"notes": ["Part of Nb 4d lies far down, among the s bands, which pull its lower mark down to −8.7 eV, and can pull its centre too, which comes out at −3.04 eV, so neither is given as a value.", "Within 1.5 eV of the Fermi level the density of states, per eV and atom and averaged over about 0.1 eV, is highest (0.85) at −1.45 eV. Within 1.5 eV of the Fermi level it is lowest (0.029) at +1.25 eV.", "The remaining notes are on the crystal's structure and ground state.", "Another structure of this formula, one from the Materials Project in space group P-3m1, lies 7 meV per atom below the crystal.", "The magnetic order is undecided, since the lowest states are too close to rank with confidence."]}, "run_times": {"this_property": ["Our DFT code, r²SCAN+rVV10 single point with density of states (6 atoms, 432 k-points, 2,904-point k-mesh for the density of states, spin-polarised): 62 s on 16 vCPUs (Intel Xeon)."]}}